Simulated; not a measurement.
{"formula": "Rb4CaPu3O12", "space_group": "Im-3m", "property": "relaxed structure and formation energy", "method": {"name": "r²SCAN", "program": "dft", "known_error": "On compounds of Pa to Cm in our tests, with or without rVV10, it missed over 50 measured formation enthalpies by 0.07 to 0.08 eV per atom and 147 volumes by 2.2% on average."}, "notes": ["A learned potential took the relaxation's first steps, and DFT finished it. No distortion of lower symmetry was looked for, except any that an order of spins or orbitals brings, so the crystal may be unstable against one.", "The values with spin–orbit coupling rest on a further run, with no atom moved and the spins started along c. All the others leave it out. With Pa to Cm we haven't tested the coupling's effect on the formation energy against measurement, and it can differ much between functionals and between programs.", "The hull is built from a list of measured and predicted phases of these elements, in the same method. Most of those were relaxed by a learned potential and then loosely by DFT, which in a few left the potential's cell as it was.", "In our tests the cohesive energies of Th to Cm missed by up to 1 eV per atom.", "The density takes Pu's mass number as 244.", "A label such as O1 counts that element's sites, in the structure's order.", "The formation energy is relative to bcc Rb, fcc Ca, distorted δ-Pu (not its usual form, antiferromagnetic in r²SCAN, unlike the real metal) and O₂ molecules.", "Our list of phases has no other structure of this formula, so none was compared.", "A partly filled 5f shell has several states in r²SCAN, and a calculation can end in one that is up to 0.1 eV per atom above the lowest, with another gap and another ranking of the magnetic orders.", "The moments on plutonium are the spins alone, without the orbital moment, which opposes the spin and is usually as large or larger. The real moments on plutonium, and their order, may be quite different, or they may vanish.", "Plutonium has no stable isotope, so this crystal is radioactive.", "Its two gaps alone don't show whether spin–orbit coupling has inverted the bands.", "With spin–orbit coupling a gap in r²SCAN is usually too narrow, unless the bands are inverted, so it needn't be nearer the real one than the gap without.", "r²SCAN can choose the wrong magnetic order, or give one to a crystal that really has none."], "structure": {"cell": {"a": 8.595}, "sites": [["Rb", "8c", 0.25, 0.25, 0.25], ["Ca", "2a", 0, 0, 0], ["Pu", "6b", 0, 0.5, 0.5], ["O", "12d", 0.25, 0, 0.5], ["O", "12e", 0.277, 0, 0]], "relaxed_in": "r²SCAN", "before_relaxation": {"source": "a calculated one from the Alexandria database", "space_group": "Im-3m", "cell": {"a": 8.677}, "sites": [["Rb", "8c", 0.25, 0.25, 0.25], ["Ca", "2a", 0, 0, 0], ["Pu", "6b", 0, 0.5, 0.5], ["O", "12d", 0.25, 0, 0.5], ["O", "12e", 0.2762, 0, 0]]}}, "values": {"formation_energy_eV_per_atom": -2.643, "energy_above_hull_meV_per_atom": 0, "cohesive_energy_eV_per_atom": 5.09, "band_gap_eV": 0.4, "density_g_per_cm3": 6.83, "volume_Å3_per_atom": 15.88, "magnetic_order": "ferromagnetic", "kind_of_order_is_decided_in_this_method": true, "net_moment_μB_per_formula_unit": 6.0, "formation_energy_with_spin_orbit_eV_per_atom": -2.713, "band_gap_with_spin_orbit_eV": 0.13, "dimensions_of_bonding": 3, "is_polar": false, "nearest_neighbours_Å": {"Pu–O": 1.92, "Ca–O": 2.38, "Rb–O": 3.04}, "neighbours": {"Rb": "12 O (6 at 3.04 and 6 at 3.05 Å) [RbO₁₂ cuboctahedron]", "Ca": "6 O at 2.38 Å [CaO₆ octahedron]", "Pu": "6 O (2 at 1.92 and 4 at 2.15 Å, the nearest two 180° apart) [PuO₆ octahedron, uneven bonds]", "O1": "2 Pu at 2.15 Å (180° apart) and 4 Rb at 3.04 Å", "O2": "1 Pu at 1.92 Å, 1 Ca at 2.38 Å and 4 Rb at 3.05 Å"}, "shortest_distances_of_other_pairs_Å": {"Rb–Ca": 3.72, "Rb–Pu": 3.72}, "lowest_mixture_of_other_formulas": [{"formula": "Rb2PuO4", "space_group": "I4/mmm", "share_of_atoms": 0.467, "formation_energy_eV_per_atom": -2.46, "structure_is_from": "the Materials Project"}, {"formula": "Rb2Pu2O7", "space_group": "P-1", "share_of_atoms": 0.367, "formation_energy_eV_per_atom": -2.613, "structure_is_by_analogy": true}, {"formula": "Ca3PuO6", "space_group": "R-3", "share_of_atoms": 0.167, "formation_energy_eV_per_atom": -3.146, "structure_is_by_analogy": true}], "energy_above_that_mixture_meV_per_atom": -13}, "notes_on_the_results": {"notes": ["Through its 6 O, Ca shares corners with 6 Pu. Through its 6 O, Pu shares corners with 2 Ca and 4 Pu (Pu–O–Pu 180°). That count leaves out Rb.", "The relaxed crystal is itself among the listed phases, one from Alexandria.", "Whether the band gap is direct is left open, since the calculated cell is nearly 4 copies of a smaller one, whose bands it folds together. r²SCAN puts the filled 5f levels of plutonium too high and the empty ones too low, so the real gap may be much wider than r²SCAN's, as it was by 1.5 to 2 eV in our tests of three dioxides."]}, "run_times": {"relaxation_and_ground_state": ["The learned potential PET-OMat, first guess at the structure, which DFT may not use (20 atoms): 10 s on 4 vCPUs (AMD EPYC).", "r²SCAN single point, 5 runs (20 atoms): from 22 s (4×4×4 k-mesh, light settings) to 60 s (5×5×5 k-mesh, spin-polarised) on 4 vCPUs (Intel Xeon), summing to 3.5 min.", "r²SCAN single point, 14 runs (spin-polarised): from 7 s (40 atoms, 32 k-points, light settings) to 6.7 min (80 atoms, 64 k-points) on 16 vCPUs, summing to 20 min.", "r²SCAN relaxation (20 atoms, 4×4×4 k-mesh, spin-polarised, 4 steps): 36 s on 16 vCPUs (Intel Xeon).", "r²SCAN single point with band energies, 2 runs (20 atoms, 256 k-points, spin-polarised): 35 s (bands at 42 k-points) and 45 s (bands at 32 k-points) on 16 vCPUs (Intel Xeon).", "r²SCAN single point with band energies (20 atoms, 32 k-points, bands at 13 k-points, spin-polarised): 40 s on 4 vCPUs (Intel Xeon).", "r²SCAN+SOC single point with band energies, 2 runs (20 atoms, 32 k-points): 2.6 min (bands at 13 k-points) and 4.0 min (with a search for the band edges over many further k-points) on 16 vCPUs.", "Together these used 8.0 vCPU-hours."]}}